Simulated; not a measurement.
{"formula": "Ba4SeS3", "space_group": "Cmmm", "property": "Seebeck coefficient against doping and temperature", "of": {"carriers": "holes"}, "method": {"name": "Boltzmann equation at a constant relaxation time, on r²SCAN's bands with spin–orbit coupling and without rVV10", "program": "The DFT code and BoltzTraP2 26.3.1", "known_error": "In our only tests with gaps over 1 eV in r²SCAN, on three oxides and TiCoSb, whose gaps reach 2.2 eV, it fell short of all 14 measured coefficients, typically by a third."}, "notes": ["BoltzTraP2 interpolated the bands from 300 k-points that symmetry leaves distinct, and misses further points near the edges by about 1 meV.", "Each mass is that of one parabolic band with as many holes and the same conductivity or Seebeck coefficient.", "The values without an axis are for grains of all orientations side by side.", "While one sign of carrier conducts, the coefficient depends on how the relaxation time changes with energy, and not on its length. The second set of values has scattering in proportion to the density of states, which in doped crystals missed measurements by more, nearly always falling short, and sometimes had the wrong sign.", "Doping only moves the Fermi level in the static crystal's bands, which is crude at 10²¹ per cm³. Phonon drag and polarons are left out, and whether the crystal can be so doped or so heated isn't calculated.", "The remaining notes are on the crystal's structure and ground state.", "The gap in r²SCAN+rVV10 is typically 20 to 30% too narrow, by our tests."], "structure": {"cell": {"a": 9.118, "b": 12.894, "c": 4.558}, "sites": [["Ba", "4g", 0.2446, 0, 0], ["Ba", "4j", 0, 0.2473, 0.5], ["Se", "2c", 0.5, 0, 0.5], ["S", "2d", 0, 0, 0.5], ["S", "4e", 0.25, 0.25, 0]], "relaxed_in": "r²SCAN+rVV10", "starting_structure": "a calculated one from the Alexandria database"}, "values": {"net_doping_per_cm3": [1e+18, 1e+19, 1e+20, 1e+21], "seebeck_coefficient_microvolt_per_K": {"300 K": [566, 372, 200, 98], "600 K": [714, 516, 325, 162], "900 K": [785, 586, 390, 206]}, "seebeck_coefficient_with_scattering_by_density_of_states_microvolt_per_K": {"300 K": [455, 263, 104, 25], "600 K": [589, 392, 204, 67], "900 K": [671, 473, 279, 111]}, "seebeck_coefficient_by_axis_microvolt_per_K": {"a": {"300 K": [559, 364, 193, 93], "600 K": [706, 508, 317, 158], "900 K": [780, 582, 386, 204]}, "b": {"300 K": [601, 404, 222, 108], "600 K": [734, 536, 342, 169], "900 K": [793, 595, 398, 208]}, "c": {"300 K": [553, 359, 191, 94], "600 K": [706, 508, 318, 160], "900 K": [782, 584, 388, 206]}}, "conductivity_over_relaxation_time_1e18_per_ohm_m_s": {"300 K": [0.03, 0.3, 2.8, 24], "600 K": [0.025, 0.25, 2.4, 21], "900 K": [0.02, 0.2, 2.0, 18]}, "conductivity_over_relaxation_time_by_axis_1e18_per_ohm_m_s": {"a": {"300 K": [0.033, 0.33, 3.1, 24], "600 K": [0.025, 0.25, 2.5, 21], "900 K": [0.02, 0.2, 2.0, 18]}, "b": {"300 K": [0.021, 0.21, 2.2, 23], "600 K": [0.021, 0.21, 2.1, 21], "900 K": [0.019, 0.19, 1.8, 17]}, "c": {"300 K": [0.036, 0.36, 3.2, 25], "600 K": [0.027, 0.27, 2.6, 22], "900 K": [0.021, 0.21, 2.1, 19]}}, "fermi_level_below_the_valence_band_top_eV": {"300 K": [-0.09, -0.03, 0.04, 0.16], "600 K": [-0.27, -0.15, -0.03, 0.12], "900 K": [-0.48, -0.3, -0.12, 0.07]}, "conductivity_mass_in_electron_masses": {"300 K": [0.94, 0.94, 0.99, 1.2], "600 K": [1.1, 1.1, 1.2, 1.3], "900 K": [1.4, 1.4, 1.4, 1.6]}, "seebeck_mass_in_electron_masses": {"300 K": [1.8, 1.8, 2.1, 3.5], "600 K": [2.8, 2.8, 2.9, 3.4], "900 K": [3.2, 3.2, 3.2, 3.4]}, "highest_power_factor_over_relaxation_time_1e10_W_per_m_K2_s": {"300 K": 23, "600 K": 56, "900 K": 76}, "doping_at_that_power_factor_per_cm3": {"300 K": 1e+21, "600 K": 1e+21, "900 K": 1e+21}, "seebeck_coefficient_at_that_power_factor_microvolt_per_K": {"300 K": 98, "600 K": 162, "900 K": 206}, "with_a_coefficient_of_at_least_100_microvolt_per_K": {"highest_power_factor_over_relaxation_time_1e10_W_per_m_K2_s": {"300 K": 23}, "doping_at_that_power_factor_per_cm3": {"300 K": 9e+20}, "seebeck_coefficient_at_that_power_factor_microvolt_per_K": {"300 K": 101}}, "gap_of_these_bands_eV": 2.39}, "ground_state": {"method": "r²SCAN+rVV10", "program": "dft", "energy_above_hull_meV_per_atom": 5, "magnetic_order": "none"}, "notes_on_the_results": {"notes": ["The bands have a gap of 2.39 eV, against a gap of 2.47 eV without spin–orbit coupling.", "Within 0.3 eV of their top, the valence bands have maxima at Γ (one valley), at Γ (one valley, 0.03 eV lower), at the zone-boundary point k = (0, 1, 0.5) (one valley, 0.11 eV lower), at the zone-boundary point k = (0, 1, 0.5) (one valley, 0.15 eV lower) and further off at other points. Here k is in the reciprocal axes of the conventional cell. Valleys with a barrier of under 15 meV between them count as one.", "The highest power factor is sought among the dopings of 10¹⁷ to 10²¹ per cm³ that give the coefficient the carriers' own sign, and leave the Fermi level within 0.5 eV of the gap. At 300, 600 and 900 K it is still rising at one of those limits. At 300 K its coefficient is under 100 μV/K in size, so the carriers' own conduction of heat would leave a poor thermoelectric."]}, "run_times": {"this_property": ["r²SCAN single point, 2 runs (8 atoms): 7 s (32 k-points) and 11 s (128 k-points) on 4 vCPUs (AMD EPYC).", "r²SCAN single point with band energies, 2 runs (8 atoms, 32 k-points): 9 s (bands at 15 k-points) and 15 s (bands at 63 k-points) on 4 vCPUs (AMD EPYC).", "r²SCAN+SOC single point with band energies, 3 runs (8 atoms, 32 k-points): from 13 s (bands at 33 k-points) to 29 s (bands at 171 k-points) on 16 vCPUs (AMD EPYC), summing to 66 s.", "BoltzTraP2, band interpolation and Boltzmann transport (8 atoms, 12 bands, 300 irreducible k-points): 6 s on 4 vCPUs (AMD EPYC).", "BoltzTraP2, band interpolation and search for valleys (8 atoms, 12 bands, 300 irreducible k-points): 3 s on 4 vCPUs (AMD EPYC).", "Together these used 21 vCPU-minutes."]}}